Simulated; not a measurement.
{"formula": "TbHP4O12", "space_group": "P2_1/c", "property": "refractive index and optical absorption", "method": {"name": "r²SCAN by independent particles, moved to HSE06's gap, without excitons, local fields, phonons or spin–orbit coupling", "program": "our DFT code", "known_error": "We have no test with 4f electrons held in the core, and in our tests on 54 other crystals with direct gaps over 1.2 eV, it missed the refractive index measured below the gap by 3% on average."}, "notes": ["The 4f electrons of Tb are held in the core, so every transition from or to them is missing, and the real crystal can absorb light below these onsets.", "The onsets share the error of HSE06's gap. In our tests on 19 crystals other than halides to which it gave over 6 eV, HSE06 missed the measured gap, mostly an edge of absorption, by 0.65 eV on average, and was usually too narrow.", "The remaining notes are on the crystal's structure and ground state.", "Tb is calculated as trivalent, with its 4f electrons held in the core, so their moment and levels are left out. Its PAW file is pslibrary's, regenerated with an added f projector that was set by agreement with VASP.", "Tb's filled 4f level can really lie above the anions' bands, and narrow the gap greatly.", "The gap in r²SCAN is usually too narrow, unless a real 4f level lies inside it."], "values": {"refractive_index_at_long_wavelengths": 1.58, "electronic_permittivity": 2.49, "refractive_index_at_589_nm": 1.59, "refractive_index_at_589_nm_by_polarisation": {"along b": 1.58, "at 29° from a": 1.59, "at 18° from c": 1.59}, "birefringence_at_long_wavelengths": 0.012, "birefringence_at_589_nm": 0.013, "abbe_number": 80, "onset_of_direct_absorption_at_1_per_μm_eV": 8.41, "onset_above_band_gap_eV": 0.7, "onset_of_direct_absorption_at_10_per_μm_eV": 8.94, "direct_absorption_at_589_nm_per_μm": 0, "efficiency_of_an_ideal_solar_cell_0.5_μm_thick_by_direct_absorption_percent": 0.0}, "structure": {"cell": {"a": 13.694, "b": 7.142, "c": 9.68, "beta": 101.39}, "sites": [["Tb", "4e", 0.23, 0.0577, 0.0601], ["H", "4e", 0.2898, 0.6378, 0.9461], ["P", "4e", 0.0941, 0.1022, 0.7121], ["P", "4e", 0.1122, 0.7128, 0.7949], ["P", "4e", 0.3995, 0.15, 0.8106], ["P", "4e", 0.4011, 0.6788, 0.1267], ["O", "4e", 0.0149, 0.6755, 0.8572], ["O", "4e", 0.0813, 0.619, 0.1876], ["O", "4e", 0.1156, 0.1414, 0.8664], ["O", "4e", 0.1347, 0.5497, 0.7106], ["O", "4e", 0.1628, 0.1697, 0.6225], ["O", "4e", 0.1912, 0.7269, 0.4174], ["O", "4e", 0.3342, 0.6846, 0.675], ["O", "4e", 0.3385, 0.0782, 0.9092], ["O", "4e", 0.3544, 0.5753, 0.9897], ["O", "4e", 0.3591, 0.2124, 0.2002], ["O", "4e", 0.4444, 0.5261, 0.2388], ["O", "4e", 0.4992, 0.729, 0.5948]], "relaxed_in": "r²SCAN", "starting_structure": "a measured one from the Crystallography Open Database"}, "ground_state": {"method": "r²SCAN", "program": "our DFT code", "energy_above_hull_meV_per_atom": 0, "magnetic_order_without_4f_moments": "none"}, "notes_on_the_results": {"notes": ["Every transition is moved up by 1.19 eV, which makes the least direct gap 7.73 eV, as in HSE06. That is also its band gap, to within 0.02 eV.", "The transition across r²SCAN's least direct gap, at Γ, is weak: its Kane energy 2|p|²/m is 0.01 eV, as a mean over polarisations. That is summed over the 2 transitions within about 0.03 eV of the lowest. The first transition at that point whose mean Kane energy is 1 eV or more lies 1.24 eV higher.", "Direct absorption that is under 1 per μm, but can still matter in a thick piece, begins at the least direct gap of 7.73 eV.", "Some polarisation reaches 1 per μm at 8.31 eV, and at 8.57 eV all of them do, a spread of 0.26 eV. The first polarisation lies along b and the last nearly perpendicular to the bc plane, 90° apart.", "Up to 15 eV, the mean ε₂, smoothed by 0.1 eV, has a peak of 3.1 at 11.7 eV."]}, "run_times": {"this_property": ["Our DFT code, HSE06 single point with band energies (72 atoms, 9 k-points, bands at 9 k-points): 13 min on 32 vCPUs (AMD EPYC).", "Our DFT code, r²SCAN single point with independent-particle optics (72 atoms, 18 k-points, 459 bands, k·p interpolation between the k-points): 77 s on 16 vCPUs (AMD EPYC).", "Our DFT code, r²SCAN single point with independent-particle optics (72 atoms, 18 k-points, 1 k-point for the optics, 173 empty bands): 50 s on 16 vCPUs (AMD EPYC).", "Together these used 7.7 vCPU-hours."]}}